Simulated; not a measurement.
{"fragment": "I", "formula": "I", "covered_by": "I*, 3 in the cell, or 3.2 a nm²", "face": "NiAl(110)", "about": "Part of a network of reactions for the thermal atomic layer deposition of NiAl on itself. The slab was cut from the crystal at rev-vdW-DF2's lattice (a = 2.881 Å), and is 6.2 Å thick, with its lowest 50% of atoms held and Al and Ni outermost. In rev-vdW-DF2 it had the lowest surface energy of 8 endings of 5 low-index faces that aren't polar, each in its smallest cell, at chemical potentials midway between those of the film's equilibria with its two neighbouring solids. In rev-vdW-DF2's tests of this slab with Cl, CO and an adatom, a finer k-mesh than the energies' moved an energy of adsorption by up to 0.02 eV (1.2%), a wider cell (where the site was the same) by 0.01 eV (1.1%), and more held layers by 0.04 eV (2.9%), where the percentages are of those energies' mean size.", "method": "Plane-wave PAW DFT in our DFT code. rev-vdW-DF2 made the structures and vibrations, from starts that learned potentials proposed, and r²SCAN+rVV10, optB88-vdW and RPBE are single points on those structures. optB88-vdW is close kin to rev-vdW-DF2, so their agreement shows little. RPBE has no dispersion, so it binds large fragments too weakly, to the slab and to each other. A star marks what is adsorbed. Energies are electronic, with no zero-point energy unless they say so. PET-MAD ran with D3 dispersion. The slab is Al32Ni32, with its lowest 32 atoms held, in a cell of 0.94 nm² by 22.5 Å, with a dipole correction. Its k-mesh is 2×2 shifted for structures and 3×3 for energies, which are extrapolated from a Gaussian smearing of 0.2 eV. Each energy had a search for lower electronic states. rev-vdW-DF2's also tested for a magnet, and the other methods have spin only where it found one. In a bond or a structure the slab's atoms are marked (s) and the layer's (l), and z is from the slab's highest atom under the layer alone. Atoms count as bonded within 1.22 times the sum of their covalent radii plus 0.1 Å, and hollows of different stacking aren't told apart. Wavenumbers are with the slab held still, so by the reduced mass the stretch of a bond to one of its atoms is too low, by up to about half where that atom is much the lighter. The layer is held still too, so the stretch of a heavy atom's bond to one of its light atoms can be several times too low. The layer's copies are spectators, and whatever the equation names is added to them. Every structure has that same count, which stay whole on the slab but are arranged anew, and its energy is taken against the layer alone, as its own search arranged it, which needn't be the lowest way. What is added can squeeze the spectators into the rest of a small cell, which can cost more than on a wide face at this coverage. Only a metal atom that is added, bare or in a complex, may bond to spectators, and not if one of its ligands is their like. Any other bond to one counts as another species, and so as another step. Whether such a layer would form, or last at a process's temperature, isn't tested here.", "the_layer_alone_in_rev-vdW-DF2": {"copies_by_their_bonds": {"I to 2 Al and 2 Ni": 3}}, "known_errors": ["Against 9 binding energies of H, O and small molecules on Ru, Rh and Ir, derived from measurements, the mean absolute error was 0.33 eV (29% of the mean size) in rev-vdW-DF2, 0.49 (43%) in r²SCAN+rVV10, 0.33 (29%) in optB88-vdW and 0.29 (25%) in RPBE. In rev-vdW-DF2, all of them were too strong. RPBE's error is mostly that of NH₃ and two alkanes, which it binds too weakly or not at all. In rev-vdW-DF2, 7 differences between them of over 0.2 eV (0.61 on average) were 25% off, and 100% had the right sign. So rev-vdW-DF2 missed our pass mark (0.2 eV and 25%, with differences under 50% off and 85% right in sign). Trends between faces are barely tested. No measured case had a halogen, a precursor or a large ligand, or was on Mo or a compound.", "That check is of clean faces. Among spectators only two values were checked, water's binding among O on Ru and CO's barrier to burning among O on Rh (with 0.44 of a layer, against the measured 0.5), and the mean absolute error was 0.18 eV (20% of the mean size) in rev-vdW-DF2, 0.33 (37%) in r²SCAN+rVV10, 0.18 (21%) in optB88-vdW and 0.27 (30%) in RPBE. These are too few for a pass.", "A lower arrangement may exist. A fragment that is no step's reactant has seldom had such a start.", "Of 161 random states and tops on covered faces, a search twice as long from another seed found one lower by over 0.1 eV for 29 (18%), by 1.12 eV at most, and only a higher one for 25. It found one for 1 of the 2 that had none.", "In 14 random cases with no spin in the narrower cells, VASP's r²SCAN+rVV10 gave the saddles' heights over their two ends within 0.008 eV of this program's on average (1.0% of their mean size), and 0.04 eV at worst."], "search": "The learned potential PET-MAD relaxed 56 starts, and then 32 changes to the lowest. Another learned potential relaxed the lowest again. DFT relaxed 2 of the proposed structures.", "reaction": "I(g) → I*", "its_energy_eV": {"covered": {"rev-vdW-DF2": -2.81, "r²SCAN+rVV10": -2.97, "optB88-vdW": -2.76, "RPBE": -2.15, "range": "0.82 eV, 31% of their mean size (0.21 eV without RPBE)", "signs": "agree"}, "clean": {"rev-vdW-DF2": -2.74, "r²SCAN+rVV10": -2.9, "optB88-vdW": -2.68, "RPBE": -2.14}}, "rise_from_the_clean_face_eV": {"rev-vdW-DF2": -0.07, "r²SCAN+rVV10": -0.07, "optB88-vdW": -0.09, "RPBE": -0.01, "range": "0.08 eV, of values near zero (0.02 eV without RPBE)", "signs": "too near zero to tell"}, "in_rev-vdW-DF2": {"bonded": "I to 2 Al and 2 Ni", "bonded_on_the_clean_face": "I to 2 Al and 2 Ni", "bonds_to_the_slab_Å": {"I1–Ni(s)": [2.69, 2.69], "I1–Al(s)": [2.89, 3.2]}, "bader_charge_e": -0.4, "work_function_eV": {"the_layer_alone": 4.39, "with_it": 4.27}, "wavenumbers_cm-1": "30 57 104", "to_the_nearest_spectators_Å": ["I1–I(l) 4.61", "I1–I(l) 4.61", "I1–I(l) 5.76"], "structure_Å": "I1 0.00 0.00 2.13; Al(s) -1.90 1.34 -0.07; Al(s) 1.52 -1.08 -0.08; Ni(s) 0.62 1.31 -0.13; Ni(s) -1.03 -1.02 -0.13; I(l) 4.60 0.27 2.13; I(l) 1.27 -4.43 2.13; I(l) -3.32 -4.71 2.13"}, "run_times": ["a search for a fragment's layers with the learned potential PET-MAD (74 atoms): 964 s on 16 vCPUs (AMD EPYC).", "anneals by molecular dynamics, and relaxations with a learned potential, and not DFT, 2 runs (67 to 68 atoms): 43 s each on one shared H100.", "relaxations with a learned potential, and not DFT, 3 runs (67 to 68 atoms): 1 s each on one shared H100.", "rev-vdW-DF2 relaxation of a slab in our DFT code, 10 runs (67 to 68 atoms): 32 to 312 s each on 16 vCPUs (AMD EPYC, Intel Xeon).", "rev-vdW-DF2 single point on a slab in our DFT code, with a search for lower electronic states, 4 runs (67 to 68 atoms): 24 to 242 s each on 16 vCPUs (AMD EPYC, Intel Xeon).", "a search for a fragment's poses with the learned potential PET-MAD (65 atoms): 44 s on 16 vCPUs (AMD EPYC).", "a search for a fragment's poses among spectators with the learned potential PET-MAD (68 atoms): 183 s on 16 vCPUs (Intel Xeon).", "r²SCAN+rVV10 single point on a slab in our DFT code, with a search for lower electronic states, 2 runs (67 to 68 atoms): 114 to 126 s each on 16 vCPUs (AMD EPYC, Intel Xeon).", "optB88-vdW single point on a slab in our DFT code, with a search for lower electronic states, 2 runs (67 to 68 atoms): 25 to 41 s each on 16 vCPUs (AMD EPYC).", "RPBE single point on a slab in our DFT code, with a search for lower electronic states, 2 runs (67 to 68 atoms): 20 to 35 s each on 16 vCPUs (AMD EPYC).", "rev-vdW-DF2 force constants of an adsorbate by finite differences in our DFT code (68 atoms): 48 s on 16 vCPUs (AMD EPYC)."]}